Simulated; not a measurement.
{"formula": "CuPdZr2F11", "space_group": "C2/m", "property": "plasma frequency and Fermi velocity", "method": {"name": "r²SCAN", "program": "The DFT code and BoltzTraP2 26.3.1", "known_error": "In our tests on 28 metals, its plasma frequencies missed the measured ones by 13% in the median and were mostly too high, most of all in the magnets Fe and FeSn, at 1.7 and 2.6 times the measured."}, "notes": ["BoltzTraP2 interpolated the bands from 1284 irreducible k-points. The sums over the Fermi surface are at 300 K, without spin–orbit coupling. The plasma frequency is Drude's, unscreened. All electrons are taken to have one mean free path λ, which isn't calculated. Correlations that make electrons heavier are left out.", "These are the figures of the magnetic order that is given, and can change much with that order.", "The remaining notes are on the crystal's structure and ground state.", "Without a U, r²SCAN can turn an insulating oxide or halide with moments into a metal.", "r²SCAN can give a metal moments that are too large, or that the real one lacks, and can choose the wrong order."], "caution": "Some of these results are doubtful; see the notes after them.", "structure": {"cell": {"a": 9.119, "b": 6.835, "c": 7.897, "beta": 116.16}, "sites": [["Cu", "2a", 0, 0, 0], ["Pd", "2c", 0, 0, 0.5], ["Zr", "4i", 0.4856, 0, 0.2251], ["F", "2d", 0, 0.5, 0.5], ["F", "4g", 0, 0.3306, 0], ["F", "4i", 0.2384, 0, 0.0981], ["F", "4i", 0.2737, 0, 0.6495], ["F", "8j", -0.0181, 0.2114, 0.2844]], "relaxed_in": "r²SCAN", "starting_structure": "a calculated one from the Open Quantum Materials Database"}, "values": {"plasma_frequency_eV": 0.58, "rms_fermi_velocity_1e5_m_per_s": 0.65, "resistivity_times_mean_free_path_1e-16_ohm_m2": 100, "lowest_plasma_frequency_eV": 0.09, "highest_plasma_frequency_eV": 0.81, "resistivity_times_mean_free_path_along_best_axis_1e-16_ohm_m2": 53.8, "resistivity_times_mean_free_path_along_worst_axis_1e-16_ohm_m2": null, "spin_polarisation_of_current_percent": -100}, "ground_state": {"method": "r²SCAN", "program": "dft", "energy_above_hull_meV_per_atom": 99, "magnetic_order": "ferromagnetic", "kind_of_order_is_decided_in_this_method": false}, "notes_on_the_results": {"notes": ["The plasma frequency is 0.81 eV normal to the bc plane, 0.59 along b and 0.09 along c, with a root mean square of 0.58.", "The resistivity times λ is 53.8 × 10⁻¹⁶ Ω m² normal to the bc plane, 90.9 along b and 3000 along c, with a harmonic mean of 100. A product of over 999 isn't given as a value, since it is only rough, and the k-mesh's noise can make it far too low.", "The mean plasma frequency is 0.00 eV for the majority spin and 0.58 eV for the minority spin, which add in squares. In these sums the two spins have 0.00 and 0.45 states per eV and atom. With one relaxation time, the current's spin polarisation is 100%, in favour of the minority spin.", "A plasma frequency under 0.2 eV may be mostly the k-mesh's noise.", "The remaining notes are on the crystal's structure and ground state.", "The magnetic order is undecided, since the lowest states are too close to rank with confidence.", "The ground state's Fermi level lies about 0.2 eV above a gap of about 0.7 eV, with 1 electron between them for every 15 atoms, and about 0.6 eV below a gap of about 1.6 eV, with 2 holes between them for every 15 atoms."]}, "run_times": {"this_property": ["r²SCAN single point with band energies, 6 runs (15 atoms, 440 k-points, spin-polarised): from 70 s (bands at 320 k-points) to 2.0 min (bands at 642 k-points) on 16 vCPUs (AMD EPYC), summing to 8.8 min.", "BoltzTraP2, band interpolation and Boltzmann transport, 3 runs (15 atoms, 3 bands): from 2 s (162 irreducible k-points) to 6 s (1,284 irreducible k-points) on 4 vCPUs (Intel Xeon), summing to 10 s.", "Together these used 2.4 vCPU-hours."]}}